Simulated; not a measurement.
{"title": "The residual resistivity of Al3Zr (D023) with O between the sites, 5.8 for each 100 of all its sites", "composition, at.%": {"Zr": 23.6, "Al": 70.9, "O": 5.5}, "the perfect crystal": "Al3Zr (D023), I4/mmm (139)", "series": ["The residual resistivity of Al3Zr (D023) with O between the sites", "The residual resistivity of Al3Zr (D023) with defects, about 6 for each 100 of all the crystal's sites", "The residual resistivity of conductors with O between the sites, about 6 for each 100 of all the crystal's sites"], "method": "The Kubo–Greenwood formula, summed by our own script on the levels and velocities of plane-wave PAW DFT in VASP 6.6.1, in r²SCAN, PBEsol and LDA, all on structures that PBEsol relaxed at 520 eV on 2×2×2 k-points. Each method has one self-consistent run on each cell, on 8 other inequivalent k-points, at 400 eV, with a Gaussian smearing of 0.1 eV and the PBE PAW datasets O, Al and Zr_sv. The runs have no spin, and no moments were tried. A periodic cell conducts perfectly by itself, so each one's conductivity, as a mean over directions, was summed with an added scattering rate η of 0.1 to 0.5 eV (a Lorentzian's half width), and fitted to 1/(ρ + aη) + cη. The result is the cells' mean ρ, and the extrapolation is our own. The atoms are at rest, so it leaves out phonons, as well as grain boundaries, surfaces, spin–orbit coupling and localisation beyond the cell.", "structures found by": "Three supercells of different shapes each had 52 Zr and 156 Al sites. In each, 12 O atoms were put at random, but at least 2.45 Å apart, on images of one place. That place is the lowest that the learned potential PET-MAD found for a lone one, by relaxing it from 8 holes and points between neighbours. Each cell was shaken and relaxed on PET-MAD, and PBEsol then relaxed its atoms and its cell. The disorder is frozen in, and wasn't annealed. We didn't calculate whether the crystal would hold so much, or would hold it in this form, so a real film may instead have other defects, clusters or a second phase.", "our tests": "We compared about 680 of our results with about 3 defects for each 100 sites, in PBEsol, with the dilute limit by another method and program, which they needn't match exactly. In hosts with ample carriers, about 530 defects with no spin gave a median of 0.99 times that limit, with four fifths between 0.78 and 1.22 times, and all between 0.3 and 2.5. Another 70 weak scatterers, whose limit is under 5 µΩ·cm, gave 0.8 to 2.3 times, and 34 that were run with spin 0.2 to 1.9. In semimetals and other hosts with few carriers, 46 gave 0.1 to 3.3 times. That leaves out the cases that we call unresolved and ten whose guests lay in another place, and no larger amount was compared. The functionals share these errors, so their spread is no bound on them.", "lab check": "This method narrowly passed its lab check on crystals. r²SCAN (or PBEsol, for three with moments) was off by a factor of 1.32 on average, where our limit for passing is 1.35, against the measured residual resistivities of 21 crystals with 2 to 26% of vacancies or solutes. It gave 0.6 to 1.3 times the measured value, but 3.5 times for one nitride whose perfect crystal is unstable. It put in the right order all ten pairs that differ only in amount, and whose measured values differ by over 20%. None had interstitials or exchanged atoms, and none was of NiAl, TiN, Ru, Mo, Rh or Ir.", "results": {"r²SCAN": {"the residual resistivity, in µΩ·cm": 142, "the same from each cell alone, µΩ·cm": [135, 124, 167], "the same from η of 0.2 to 0.6 eV, µΩ·cm": 146, "the same for the perfect crystal, which should give zero, µΩ·cm": 1.9, "states at the Fermi level, per eV and atom": 0.29, "the perfect crystal's states there": 0.24}, "PBEsol": {"the residual resistivity, in µΩ·cm": 140, "the same from each cell alone, µΩ·cm": [132, 123, 164], "the same from η of 0.2 to 0.6 eV, µΩ·cm": 144, "the same for the perfect crystal, which should give zero, µΩ·cm": 2.5, "states at the Fermi level, per eV and atom": 0.31, "the perfect crystal's states there": 0.26}, "LDA": {"the residual resistivity, in µΩ·cm": 140, "the same from each cell alone, µΩ·cm": [132, 122, 164], "the same from η of 0.2 to 0.6 eV, µΩ·cm": 144, "the same for the perfect crystal, which should give zero, µΩ·cm": 2.6, "states at the Fermi level, per eV and atom": 0.31, "the perfect crystal's states there": 0.26}}, "the methods' range, as % of their mean": 1, "the resistivity over the number of defects for each 100 of all the sites, µΩ·cm": {"r²SCAN": 25, "PBEsol": 24, "LDA": 24}, "each element's rough share of the states at the Fermi level within the atoms' spheres, in r²SCAN, %": {"Zr": 73, "Al": 24, "O": 3}, "the relaxed cells, in PBEsol": {"density, g/cm³": 4.14, "the perfect crystal's density, g/cm³": 4.19, "swelling over the perfect crystal with as many sites, % by volume (unsure by 0.5 points or more)": 3.2, "a guest's mean number of host atoms within 1.25 times its distance from the second nearest": {"Al": 3.0, "Zr": 0.9}, "the largest principal strain of any cell against the perfect crystal, at equal volumes, % (unsure by up to 2 points)": 1.5, "rms move of the atoms from their sites, Å": 0.1, "shortest and typical distance from an atom of the first element to the nearest of the second, Å": {"O–O": [2.57, 3.31], "O–Zr": [2.14, 2.18], "O–Al": [1.79, 1.83], "Zr–Zr": [3.77, 3.96], "Zr–Al": [2.73, 2.81], "Al–Al": [2.62, 2.84]}}, "the first cell": {"vectors, Å": [[-8.099, -12.148, 0.013], [12.164, -8.109, 0.024], [0.015, -0.028, 17.183]], "atoms, Å": [["O", -1.11, -9.09, 3.43], ["O", 1.08, -15.17, 13.71], ["O", -5.0, -13.16, 12.11], ["O", 7.16, -15.23, 12.12], ["O", -7.06, -11.32, 5.24], ["O", 9.1, -11.19, 12.13], ["O", 0.96, -17.15, 5.15], ["O", 1.14, -5.03, 3.37], ["O", 2.85, -17.22, 3.41], ["O", -2.97, -7.13, 3.43], ["O", -0.93, -11.21, 12.1], ["O", 2.93, -3.07, 3.4], ["Al", 2.06, -16.23, 17.18], ["Al", 0.05, -14.2, 17.14], ["Al", 1.98, -15.88, 4.3], ["Al", -0.05, -14.12, 4.29], ["Al", 0.0, -16.21, 6.47], ["Al", 0.05, -16.25, 10.73], ["Al", 4.06, -18.24, 8.61], ["Al", 2.04, -16.2, 8.59], ["Al", 4.03, -18.3, 12.91], ["Al", 2.19, -16.34, 12.85], ["Al", 2.07, -18.26, 15.06], ["Al", 2.02, -18.24, 2.1], ["Al", 6.08, -16.21, 17.16], ["Al", 4.09, -14.18, 17.17], ["Al", 6.07, -16.18, 4.35], ["Al", 4.12, -14.11, 4.31], ["Al", 4.05, -16.19, 6.41], ["Al", 4.07, -16.19, 10.75], ["Al", -2.0, -12.19, 17.2], ["Al", -4.05, -10.17, 17.18], ["Al", -1.99, -12.12, 4.33], ["Al", -4.06, -10.18, 4.36], ["Al", -4.07, -12.19, 6.48], ["Al", -4.03, -12.18, 10.8], ["Al", 0.02, -14.19, 8.6], ["Al", -1.99, -12.18, 8.67], ["Al", -0.08, -14.05, 12.84], ["Al", -2.16, -12.27, 12.97], ["Al", -1.97, -14.2, 15.05], ["Al", -2.03, -14.14, 2.15], ["Al", 2.07, -12.15, 17.18], ["Al", 0.01, -10.12, 0.03], ["Al", 2.06, -12.19, 4.3], ["Al", 0.09, -10.25, 4.32], ["Al", -0.01, -12.15, 6.5], ["Al", 0.02, -12.14, 10.75], ["Al", 4.06, -14.16, 8.59], ["Al", 2.05, -12.13, 8.61], ["Al", 4.05, -14.16, 12.89], ["Al", 2.07, -12.15, 12.9], ["Al", 2.05, -14.21, 15.03], ["Al", 2.02, -14.19, 2.1], ["Al", 6.09, -12.16, 17.19], ["Al", 4.1, -10.15, 17.19], ["Al", 6.07, -12.1, 4.31], ["Al", 4.04, -10.14, 4.3], ["Al", 4.07, -12.14, 6.44], ["Al", 4.05, -12.13, 10.73], ["Al", 8.12, -14.16, 8.66], ["Al", 6.08, -12.12, 8.6], ["Al", -3.86, -6.0, 12.97], ["Al", 6.06, -12.14, 12.91], ["Al", 6.09, -14.2, 15.04], ["Al", 6.11, -14.12, 2.17], ["Al", -2.06, -4.07, 17.14], ["Al", 8.1, -10.15, 17.19], ["Al", -2.07, -4.04, 4.31], ["Al", 8.11, -10.13, 4.33], ["Al", 8.12, -12.15, 6.5], ["Al", 8.13, -12.17, 10.82], ["Al", -4.05, -10.14, 8.64], ["Al", 6.07, -16.16, 8.66], ["Al", -4.07, -10.13, 12.93], ["Al", 5.98, -16.38, 12.95], ["Al", -6.03, -10.16, 15.08], ["Al", -6.14, -10.17, 2.19], ["Al", -2.02, -8.1, 0.06], ["Al", 8.11, -14.17, 0.05], ["Al", -2.06, -8.13, 4.63], ["Al", 8.02, -14.06, 4.35], ["Al", -4.05, -8.07, 6.55], ["Al", -4.08, -8.07, 10.75], ["Al", 0.02, -10.14, 8.65], ["Al", -1.98, -8.09, 8.61], ["Al", 0.19, -10.01, 12.94], ["Al", -2.0, -8.09, 12.93], ["Al", -2.0, -10.14, 15.09], ["Al", -2.0, -10.13, 2.13], ["Al", 2.1, -8.17, 17.15], ["Al", 0.05, -6.09, 17.18], ["Al", 2.06, -8.1, 4.32], ["Al", -0.01, -6.15, 4.37], ["Al", 0.03, -8.12, 6.53], ["Al", 0.04, -8.14, 10.78], ["Al", 4.06, -10.11, 8.59], ["Al", 2.05, -8.13, 8.61], ["Al", 4.07, -10.14, 12.9], ["Al", 2.12, -8.09, 12.89], ["Al", 2.07, -10.15, 15.05], ["Al", 2.05, -10.15, 2.18], ["Al", 6.1, -8.16, 17.19], ["Al", 4.11, -6.13, 17.16], ["Al", 6.04, -8.17, 4.32], ["Al", 4.11, -6.14, 4.34], ["Al", 4.07, -8.14, 6.46], ["Al", 4.07, -8.1, 10.74], ["Al", 8.11, -10.15, 8.66], ["Al", 6.1, -8.13, 8.61], ["Al", 7.95, -10.01, 12.94], ["Al", 6.05, -8.07, 12.89], ["Al", 6.09, -10.16, 15.07], ["Al", 6.07, -10.11, 2.15], ["Al", 10.14, -8.16, 17.18], ["Al", 8.11, -6.15, 17.2], ["Al", 10.15, -8.18, 4.33], ["Al", 7.95, -6.21, 4.29], ["Al", 8.1, -8.13, 6.44], ["Al", 8.11, -8.14, 10.78], ["Al", 0.01, -2.08, 8.58], ["Al", 10.11, -8.13, 8.63], ["Al", 0.03, -2.04, 12.9], ["Al", 10.15, -8.11, 12.91], ["Al", 10.15, -10.16, 15.04], ["Al", 10.09, -10.11, 2.16], ["Al", 0.04, -6.1, 8.61], ["Al", -2.03, -4.06, 8.64], ["Al", 0.08, -6.16, 12.9], ["Al", -1.83, -4.19, 12.92], ["Al", -2.0, -6.12, 15.1], ["Al", -2.04, -6.09, 2.15], ["Al", 2.04, -4.05, 0.04], ["Al", -0.01, -2.06, 17.14], ["Al", 2.07, -4.1, 4.61], ["Al", -0.06, -2.04, 4.33], ["Al", 0.0, -4.06, 6.47], ["Al", 0.0, -4.11, 10.75], ["Al", 4.07, -6.13, 8.62], ["Al", 2.06, -4.12, 8.61], ["Al", 4.07, -6.08, 12.89], ["Al", 2.02, -4.13, 12.9], ["Al", 2.05, -6.1, 15.05], ["Al", 2.06, -6.05, 2.09], ["Al", -2.0, -16.21, 17.15], ["Al", -4.05, -14.18, 0.03], ["Al", 6.1, -4.08, 4.31], ["Al", -3.9, -14.14, 4.33], ["Al", 4.11, -4.09, 6.51], ["Al", 4.07, -4.09, 10.76], ["Al", 8.11, -6.1, 8.6], ["Al", 6.08, -4.1, 8.6], ["Al", 8.12, -6.15, 12.89], ["Al", 6.12, -4.17, 12.87], ["Al", 6.08, -6.14, 15.05], ["Al", 6.11, -6.12, 2.11], ["Al", -6.06, -12.19, 17.2], ["Al", 4.05, -18.24, 0.05], ["Al", -5.94, -12.36, 4.25], ["Al", 4.01, -18.31, 4.33], ["Al", 0.01, -0.05, 6.52], ["Al", -8.06, -12.14, 10.73], ["Al", -4.02, -14.21, 8.66], ["Al", -6.05, -12.18, 8.62], ["Al", -3.91, -14.39, 12.94], ["Al", -6.18, -12.03, 12.95], ["Al", 2.04, -2.07, 15.06], ["Al", 2.03, -2.06, 2.08], ["Zr", -0.08, -16.16, 1.95], ["Zr", -0.02, -16.33, 15.2], ["Zr", 2.06, -18.24, 10.63], ["Zr", 2.02, -18.29, 6.66], ["Zr", 4.13, -16.12, 2.01], ["Zr", 4.13, -16.25, 15.18], ["Zr", -4.04, -12.09, 2.04], ["Zr", -4.01, -12.17, 15.2], ["Zr", -1.95, -14.29, 10.62], ["Zr", -2.01, -14.19, 6.6], ["Zr", 0.03, -12.19, 2.0], ["Zr", 0.03, -12.12, 15.23], ["Zr", 2.05, -14.16, 10.59], ["Zr", 2.05, -14.11, 6.6], ["Zr", 4.07, -12.14, 2.03], ["Zr", 4.07, -12.17, 15.17], ["Zr", 6.03, -14.1, 10.61], ["Zr", 6.11, -14.15, 6.6], ["Zr", 8.09, -12.09, 2.03], ["Zr", 8.1, -12.21, 15.19], ["Zr", -6.11, -10.12, 10.57], ["Zr", -6.03, -10.06, 6.65], ["Zr", -4.19, -8.14, 1.97], ["Zr", -4.02, -8.13, 15.24], ["Zr", -2.09, -10.06, 10.64], ["Zr", -2.05, -10.16, 6.66], ["Zr", 0.12, -8.11, 1.96], ["Zr", 0.04, -8.13, 15.19], ["Zr", 2.1, -10.1, 10.62], ["Zr", 2.03, -10.15, 6.56], ["Zr", 4.06, -8.1, 2.04], ["Zr", 4.08, -8.13, 15.15], ["Zr", 6.04, -10.11, 10.63], ["Zr", 6.09, -10.14, 6.58], ["Zr", 8.11, -8.1, 2.07], ["Zr", 8.12, -8.14, 15.14], ["Zr", 10.22, -10.09, 10.62], ["Zr", 10.12, -10.15, 6.64], ["Zr", -1.93, -6.13, 10.6], ["Zr", -2.0, -6.06, 6.63], ["Zr", -0.15, -4.02, 1.97], ["Zr", 0.01, -4.09, 15.17], ["Zr", 2.05, -6.1, 10.64], ["Zr", 2.08, -6.12, 6.63], ["Zr", 4.2, -4.11, 1.98], ["Zr", 4.07, -4.09, 15.16], ["Zr", 6.09, -6.11, 10.62], ["Zr", 6.05, -6.14, 6.61], ["Zr", -0.01, -0.1, 1.98], ["Zr", -8.07, -12.17, 15.16], ["Zr", 1.97, -2.12, 10.6], ["Zr", 2.06, -2.12, 6.66]]}, "run_times": ["relaxations with the learned potential PET-MAD, and not DFT, 5 runs (57 to 220 atoms): 38 to 84 s each on 4 vCPUs (AMD EPYC).", "PBEsol relaxation, in VASP, 4 runs (208 to 220 atoms): 2,369 to 4,698 s each on 32 vCPUs (AMD EPYC).", "r²SCAN single point with optical matrix elements, in VASP, 6 runs (208 to 220 atoms): 1,488 to 5,383 s each on 32 vCPUs (AMD EPYC, Intel Xeon).", "PBEsol single point with optical matrix elements, in VASP, 6 runs (208 to 220 atoms): 1,039 to 2,288 s each on 32 vCPUs (AMD EPYC).", "LDA single point with optical matrix elements, in VASP, 6 runs (208 to 220 atoms): 736 to 1,621 s each on 32 vCPUs (AMD EPYC, Intel Xeon)."]}